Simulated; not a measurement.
{"formula": "AgCuFeF6", "space_group": "C2/c", "property": "relaxed structure and formation energy", "method": {"name": "r²SCAN+U (U = 3 eV on Cu and 2.5 eV on Fe)", "program": "dft", "known_error": "On oxides, oxysalts and halides of mono- and divalent Cu in our tests, each left out of the fit of its elements' energies, it missed measured formation enthalpies by 0.02 eV per atom on average. Its competing phases and elements may have used one too. Put on one zero, their energies agreed within 0.13 meV per atom in nine of ten, but about one magnetic run in fifty ended in another state."}, "notes": ["A learned potential took the relaxation's first steps, and DFT finished it. No distortion of lower symmetry was looked for, except any that an order of spins or orbitals brings, so the crystal may be unstable against one.", "The hull is built from a list of measured and predicted phases of these elements, in the same method. Most of those were relaxed by a learned potential and then loosely by DFT, which in a few left the potential's cell as it was.", "The energies of the metals with a U, and of O₂, F₂ and Cl₂, each have a shift that is fitted to measured formation enthalpies.", "In our tests on fluorides of Cr and Co, the method favoured the metal's higher valence by about 0.2 eV per metal atom, which bears on the energy above the hull.", "A label such as F1 counts that element's sites, in the structure's order.", "The formation energy is relative to fcc Ag, Cu's fitted energy, Fe's fitted energy and F₂'s fitted energy.", "Our list of phases has no other structure of this formula, so none was compared.", "Its gap is called direct or indirect in the zone of the magnetic cell, which is twice as large as the crystal's primitive cell and folds its bands.", "In our tests on five chlorides and bromides, the gap in r²SCAN with a U was up to 1.5 eV too narrow. We have tested no fluoride, whose gap may be several eV too narrow.", "r²SCAN+U can choose the wrong magnetic order, or give one to a crystal that really has none.", "Where Cu is beyond divalent, the gap and the moments can be false: r²SCAN with a U gave both to LaCuO₃, whose films are paramagnetic metals (Wang et al., arXiv:2504.07369, 2025).", "With a U, an order of the d orbitals can distort a crystal far more than it really does."], "caution": "Some of these results are doubtful; see the notes after them.", "structure": {"cell": {"a": 5.205, "b": 9.325, "c": 10.17, "beta": 90.83}, "sites": [["Ag", "4a", 0, 0, 0], ["Cu", "4e", 0, 0.3299, 0.25], ["Fe", "4e", 0, 0.6628, 0.25], ["F", "8f", 0.1365, 0.4906, 0.6454], ["F", "8f", 0.1893, 0.1867, 0.6505], ["F", "8f", 0.1988, 0.1818, 0.1384]], "relaxed_in": "r²SCAN+U (U = 3 eV on Cu and 2.5 eV on Fe)", "before_relaxation": {"source": "a calculated one from the Alexandria database", "space_group": "P-31c", "cell": {"a": 5.367, "c": 10.204}, "sites": [["Ag", "2b", 0, 0, 0], ["Cu", "2c", "1/3", "2/3", 0.25], ["Fe", "2d", "2/3", "1/3", 0.25], ["F", "12i", 0.0138, 0.3735, 0.6442]]}}, "values": {"formation_energy_eV_per_atom": -2.031, "energy_above_hull_meV_per_atom": 40, "band_gap_eV": 1.44, "gap_is_direct": false, "least_direct_gap_eV": 1.49, "density_g_per_cm3": 4.59, "volume_Å3_per_atom": 13.71, "magnetic_order": "antiferromagnetic", "kind_of_order_is_decided_in_this_method": true, "net_moment_μB_per_formula_unit": 0.0, "dimensions_of_bonding": 3, "is_polar": false, "nearest_neighbours_Å": {"Cu–F": 1.9, "Fe–F": 1.92, "Ag–F": 2.42}, "neighbours": {"Ag": "6 F (2 at 2.42, 2 at 2.43 and 2 at 2.51 Å) [AgF₆ octahedron]", "Cu": "6 F (2 at 1.90, 2 at 2.07 and 2 at 2.11 Å) [CuF₆ octahedron, uneven bonds, angles 75 to 96°]", "Fe": "6 F (2 at 1.92, 2 at 1.93 and 2 at 2.00 Å) [FeF₆ octahedron, angles 80 to 95°]", "F1": "1 Fe at 1.92 Å, 1 Cu at 2.11 Å (Fe–F–Cu 100°) and 1 Ag at 2.42 Å", "F2": "1 Cu at 1.90 Å, 1 Fe at 2.00 Å (Cu–F–Fe 102°) and 1 Ag at 2.51 Å", "F3": "1 Fe at 1.93 Å, 1 Cu at 2.07 Å (Fe–F–Cu 98°) and 1 Ag at 2.43 Å"}, "shortest_distances_of_other_pairs_Å": {"Cu–Fe": 3.03, "Ag–Fe": 3.92, "Ag–Cu": 3.94}, "lowest_mixture_of_other_formulas": [{"formula": "Ag2FeF5", "space_group": "Immm", "share_of_atoms": 0.444, "formation_energy_eV_per_atom": -1.932, "structure_is_by_analogy": true}, {"formula": "CuF2", "space_group": "P2_1/c", "share_of_atoms": 0.333, "formation_energy_eV_per_atom": -1.878, "structure_is_from": "the Materials Project"}, {"formula": "FeF3", "space_group": "R-3c", "share_of_atoms": 0.222, "formation_energy_eV_per_atom": -2.638, "structure_is_from": "the Materials Project"}], "energy_above_that_mixture_meV_per_atom": 40}, "notes_on_the_results": {"notes": ["The crystal's relaxation began in space group P-31c with 18 atoms in the primitive cell, and didn't keep that symmetry.", "Occupations of the d shells' natural orbitals, out of 1 for each spin, with U = 3 eV on Cu and 2.5 eV on Fe: Cu, majority 1.00 × 3, 0.99 × 2 and minority 1.00 × 3, 0.99, 0.20; Fe, majority 0.99 × 5 and minority 0.21, 0.20, 0.09, 0.08, 0.07.", "The electrons with a U may settle in several states, and this is the lowest that a search found in this cell. The orbitals with a U have less symmetry than the starting structure, and the atoms were free to follow."]}, "run_times": {"relaxation_and_ground_state": ["The learned potential PET-OMat, first guess at the structure, which DFT may not use (18 atoms): 10 s on 4 vCPUs (AMD EPYC).", "r²SCAN+U single point, 2 runs (18 atoms): 17 s (30 k-points, light settings) and 31 s (48 k-points, spin-polarised) on 4 vCPUs (AMD EPYC).", "r²SCAN+U search for the lowest filling of the orbitals, 3 runs (spin-polarised, light settings): from 18 s (36 atoms, 6 k-points) to 5.9 min (18 atoms, 12 k-points) on 4 vCPUs (AMD EPYC), summing to 8.6 min.", "r²SCAN+U single point, 17 runs (spin-polarised): from 14 s (18 atoms, 32 k-points, light settings) to 46 s (18 atoms, 48 k-points) on 4 vCPUs (AMD EPYC), summing to 6.7 min.", "r²SCAN+U single point, 17 runs (36 atoms, spin-polarised): from 13 s (15 k-points, light settings) to 49 s (80 k-points) on 16 vCPUs (AMD EPYC), summing to 5.0 min.", "r²SCAN+U relaxation, 4 runs (18 atoms, spin-polarised): from 19 s (48 k-points, 4 steps) to 23 s (160 k-points, 2 steps) on 16 vCPUs (AMD EPYC), summing to 86 s.", "r²SCAN+U single point with band energies, 2 runs (36 atoms, 80 k-points, spin-polarised): 59 s (bands at 20 k-points) and 70 s (bands at 55 k-points) on 16 vCPUs (AMD EPYC).", "Together these used 3.4 vCPU-hours."]}}